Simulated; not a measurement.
{"formula": "YMg3Pt", "space_group": "P2_1/m", "property": "orbital make-up of the electronic states", "method": {"name": "r²SCAN, with Löwdin's projections of the states", "program": "our DFT code", "known_error": "In our tests on 61 crystals, our DFT code and VASP agreed within 0.05 eV on a centre and 1 point on a share nine times in ten, but another choice of orbitals often changes a share by 10 to 60% of itself, and typically moves a centre by 0.1 eV, or by 0.3 for an early metal's d and 0.7 for a metal's p."}, "notes": ["Our DFT code projects the states on free atoms' orbitals, made orthogonal by Löwdin's method, and our own script averages over energy, so counts and shares are approximate.", "A shell's centre is the mean energy of the middle 80% of its filled states, over all its element's atoms, and its marks are the means around their 10% and 90% points. Its count includes its share of the bonds, so a formally empty shell has one too.", "Energies are from the Fermi level, and states are counted down to −12 eV, or −17 for Y 4d. A shell may have gaps between its marks, so its centre is a mean and needn't be a level. Weight in a distant band can pull a mark far out, and the centre too.", "Densities of states are of both spins, and are converged to about 5%, except beside narrow peaks and in dips. Those at the Fermi level are averaged over about 0.1 eV, so beside a steep edge they take in its tail.", "The d shell of Y is wide enough to take in part of the neighbours' states, so its weight in the filled states and at the Fermi level can be too high.", "These states are calculated without spin–orbit coupling, which would split Pt 5d."], "caution": "Some of these results are doubtful; see the notes after them.", "values": {"filled_shells": {"Y 4d": {"electrons_per_atom": 2.4, "centre_eV": -2.22, "lower_mark_eV": -4.6, "upper_mark_eV": -0.3}, "Pt 5d": {"electrons_per_atom": 9.2, "centre_eV": -3.57, "lower_mark_eV": -4.3, "upper_mark_eV": -2.6}}, "states_at_the_fermi_level_per_eV_per_atom": 0.49, "mean_states_per_eV_per_atom_in_ranges_from_the_fermi_level": {"−1.5 to 0 eV": 0.45, "−0.3 to 0 eV": 0.52, "0 to 0.3 eV": 0.44, "0 to 1.5 eV": 0.47}, "shares_at_the_fermi_level_percent": {"Y 4d": 35, "Pt 5d": 5, "the rest": 60}, "states_at_the_fermi_level_per_eV_per_atom_of_its_element": {"Y 4d": 0.85, "Pt 5d": 0.13}}, "structure": {"cell": {"a": 5.437, "b": 5.8, "c": 7.372, "beta": 107.32}, "sites": [["Y", "2e", 0.1103, 0.25, 0.399], ["Mg", "2e", 0.0239, 0.25, 0.897], ["Mg", "4f", 0.4939, 0.5009, 0.7938], ["Pt", "2e", 0.6786, 0.25, 0.5366]], "relaxed_in": "r²SCAN", "starting_structure": "a calculated one from the Alexandria database"}, "ground_state": {"method": "r²SCAN", "program": "our DFT code", "energy_above_hull_meV_per_atom": 41, "magnetic_order": "none"}, "notes_on_the_results": {"notes": ["Within 1.5 eV of the Fermi level the density of states, per eV and atom and averaged over about 0.1 eV, is highest (0.66) at the upper end of that range. Within 1.5 eV of the Fermi level it is lowest (0.37) at the lower end of that range.", "The rest of the states lies in shells that aren't named, such as most elements' outer s, or in no orbital, as between the atoms. At the Fermi level it is so large that the named shells are a poor description. Most metals' empty p shells aren't projected on, so their neighbours' counts and shares take in part of that weight."]}, "run_times": {"this_property": ["Our DFT code, r²SCAN single point with density of states (10 atoms, 210 k-points, 1,560-point k-mesh for the density of states): 54 s on 16 vCPUs (AMD EPYC)."]}}